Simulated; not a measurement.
{"formula": "ScNiAuZn", "space_group": "F-43m", "property": "plasma frequency and Fermi velocity", "method": {"name": "r²SCAN", "program": "The DFT code and BoltzTraP2 26.3.1", "known_error": "In our tests on 28 metals, its plasma frequencies missed the measured ones by 13% in the median and were mostly too high, most of all in the magnets Fe and FeSn, at 1.7 and 2.6 times the measured."}, "notes": ["BoltzTraP2 interpolated the bands from 120 irreducible k-points. The sums over the Fermi surface are at 300 K, without spin–orbit coupling. The plasma frequency is Drude's, unscreened. All electrons are taken to have one mean free path λ, which isn't calculated. Correlations that make electrons heavier are left out."], "values": {"plasma_frequency_eV": 6.08, "rms_fermi_velocity_1e5_m_per_s": 6.59, "resistivity_times_mean_free_path_1e-16_ohm_m2": 8.95}, "structure": {"cell": {"a": 6.276}, "sites": [["Sc", "4a", 0, 0, 0], ["Ni", "4c", 0.25, 0.25, 0.25], ["Au", "4d", 0.75, 0.75, 0.75], ["Zn", "4b", 0.5, 0.5, 0.5]], "relaxed_in": "r²SCAN", "starting_structure": "a calculated one from the Alexandria database"}, "ground_state": {"method": "r²SCAN", "program": "dft", "energy_above_hull_meV_per_atom": 116, "magnetic_order": "none"}, "notes_on_the_results": {"notes": ["On their own k-mesh, these sums have 0.50 states per eV and atom at the Fermi level."]}, "run_times": {"this_property": ["r²SCAN single point with band energies, 3 runs (4 atoms, 9×9×9 k-mesh): from 7 s (bands at 56 k-points) to 13 s (bands at 320 k-points) on 4 vCPUs (AMD EPYC), summing to 28 s.", "BoltzTraP2, band interpolation and Boltzmann transport, 2 runs (4 atoms, 4 bands): 10 s (56 irreducible k-points) and 13 s (120 irreducible k-points) on 4 vCPUs (Intel Xeon).", "Together these used 3.4 vCPU-minutes."]}}